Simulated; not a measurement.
{"formula": "CaPdSb2", "space_group": "Cmcm", "property": "plasma frequency and Fermi velocity", "method": {"name": "r²SCAN+rVV10", "program": "The DFT code and BoltzTraP2 26.3.1", "known_error": "In our tests on 28 metals, its plasma frequencies missed the measured ones by 13% in the median and were mostly too high, most of all in the magnets Fe and FeSn, at 1.7 and 2.6 times the measured."}, "notes": ["BoltzTraP2 interpolated the bands from 1197 irreducible k-points. The sums over the Fermi surface are at 300 K, without spin–orbit coupling. The plasma frequency is Drude's, unscreened. All electrons are taken to have one mean free path λ, which isn't calculated. Correlations that make electrons heavier are left out."], "caution": "The crystal's structure or ground state is in some doubt; see the notes after the results.", "structure": {"cell": {"a": 4.337, "b": 18.544, "c": 4.992}, "sites": [["Ca", "4c", 0, 0.1035, 0.25], ["Pd", "4c", 0, 0.3236, 0.25], ["Sb", "4c", 0, 0.4631, 0.25], ["Sb", "4c", 0, 0.7399, 0.25]], "relaxed_in": "r²SCAN+rVV10", "starting_structure": "a guess, made by putting other elements into another crystal's structure, and relaxing or resizing it with learned potentials"}, "values": {"plasma_frequency_eV": 4.72, "rms_fermi_velocity_1e5_m_per_s": 7.75, "resistivity_times_mean_free_path_1e-16_ohm_m2": 18.2, "lowest_plasma_frequency_eV": 2.59, "highest_plasma_frequency_eV": 6.4, "resistivity_times_mean_free_path_along_best_axis_1e-16_ohm_m2": 11.0, "resistivity_times_mean_free_path_along_worst_axis_1e-16_ohm_m2": 44.8}, "ground_state": {"method": "r²SCAN+rVV10", "program": "dft", "energy_above_hull_meV_per_atom": 98, "magnetic_order": "none"}, "notes_on_the_results": {"notes": ["The plasma frequency is 6.40 eV along c, 4.38 along a and 2.59 along b, with a root mean square of 4.72. On their own k-mesh, these sums have 0.36 states per eV and atom at the Fermi level.", "The resistivity times λ is 11.0 × 10⁻¹⁶ Ω m² along c, 19.5 along a and 44.8 along b, with a harmonic mean of 18.2.", "The remaining notes are on the crystal's structure and ground state.", "Another structure of this formula, one from Alexandria in space group P4/nmm, lies 58 meV per atom below the crystal."]}, "run_times": {"this_property": ["r²SCAN+rVV10 single point with band energies, 7 runs (8 atoms, 216 k-points): from 7 s (bands at 320 k-points) to 38 s (bands at 1,197 k-points) on 16 vCPUs, summing to 2.0 min.", "BoltzTraP2, band interpolation and Boltzmann transport, 4 runs (8 atoms, 6 bands): from 7 s (79 irreducible k-points) to 18 s (1,197 irreducible k-points) on 4 vCPUs (AMD EPYC), summing to 46 s.", "Together these used 35 vCPU-minutes."]}}